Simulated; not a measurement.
{"formula": "MnCoZnGa", "space_group": "I-42m", "property": "orbital make-up of the electronic states", "method": {"name": "r²SCAN, with Löwdin's projections of the states", "program": "our DFT code", "known_error": "In our tests on 61 crystals, our DFT code and VASP agreed within 0.05 eV on a centre and 1 point on a share nine times in ten, but another choice of orbitals often changes a share by 10 to 60% of itself, and typically moves a centre by 0.1 eV, or by 0.3 for an early metal's d and 0.7 for a metal's p."}, "notes": ["Our DFT code projects the states on free atoms' orbitals, made orthogonal by Löwdin's method, and our own script averages over energy, so counts and shares are approximate.", "A shell's centre is the mean energy of the middle 80% of its filled states, over all its element's atoms, and its marks are the means around their 10% and 90% points. Its count includes its share of the bonds, so a formally empty shell has one too.", "In our tests against measurement (in arXiv:1505.05245 and arXiv:2007.11150), r²SCAN put the d states of Zn and Cd 1.6 to 3.2 eV too high.", "Energies are from the Fermi level, and states are counted down to −12 eV, or −17 for Zn 3d, Ga 4s and Ga 4p. A shell may have gaps between its marks, so its centre is a mean and needn't be a level. Weight in a distant band can pull a mark far out, and the centre too.", "Densities of states are of both spins, and are converged to about 5%, except beside narrow peaks and in dips. Those at the Fermi level are averaged over about 0.1 eV, so beside a steep edge they take in its tail.", "The rest of the states lies in shells that aren't named, such as most elements' outer s, or in no orbital, as between the atoms. Most metals' empty p shells aren't projected on, so their neighbours' counts and shares take in part of that weight.", "The remaining notes are on the crystal's structure and ground state.", "r²SCAN puts the magnetic metals Cr, Fe and Co too low in energy beside many of their compounds, so one that has been made can seem unstable, most of all where that element is among its competing phases.", "r²SCAN can give a metal moments that are too large, or that the real one lacks, and can choose the wrong order."], "structure": {"cell": {"a": 6.01, "c": 11.38}, "sites": [["Mn", "4c", 0, 0.5, 0], ["Mn", "4e", 0, 0, 0.2377], ["Co", "2a", 0, 0, 0], ["Co", "2b", 0, 0, 0.5], ["Co", "4d", 0, 0.5, 0.25], ["Zn", "8i", 0.2435, 0.2435, 0.3745], ["Ga", "8i", 0.2435, 0.2435, 0.6258]], "relaxed_in": "r²SCAN", "starting_structure": "a calculated one from the Open Quantum Materials Database"}, "values": {"filled_shells": {"Mn 3d": {"electrons_per_atom": 5.8, "centre_eV": -3.18, "lower_mark_eV": -5.1, "upper_mark_eV": -1.2}, "Co 3d": {"electrons_per_atom": 8.0, "centre_eV": -2.05, "lower_mark_eV": -3.9, "upper_mark_eV": -0.6}, "Zn 3d": {"electrons_per_atom": 9.9, "centre_eV": -7.79, "lower_mark_eV": -8.0, "upper_mark_eV": -7.3}, "Ga 4s": {"electrons_per_atom": 1.3, "centre_eV": -7.67, "lower_mark_eV": -9.9, "upper_mark_eV": -3.7}, "Ga 4p": {"electrons_per_atom": 3.0, "centre_eV": -3.97, "lower_mark_eV": -7.6, "upper_mark_eV": -1.2}}, "states_at_the_fermi_level_per_eV_per_atom": 0.35, "mean_states_per_eV_per_atom_in_ranges_from_the_fermi_level": {"−1.5 to 0 eV": 0.71, "−0.3 to 0 eV": 0.44, "0 to 0.3 eV": 0.38, "0 to 1.5 eV": 0.7}, "shares_at_the_fermi_level_percent": {"Co 3d": 50, "Mn 3d": 20, "Ga 4p": 14, "Ga 4s": 2, "Zn 3d": 1, "the rest": 13}, "states_at_the_fermi_level_per_eV_per_atom_of_its_element": {"Mn 3d": 0.29, "Co 3d": 0.7, "Zn 3d": 0.009, "Ga 4s": 0.025, "Ga 4p": 0.2}}, "ground_state": {"method": "r²SCAN", "program": "our DFT code", "energy_above_hull_meV_per_atom": 77, "magnetic_order": "ferrimagnetic"}, "notes_on_the_results": {"notes": ["Within 1.5 eV of the Fermi level the density of states, per eV and atom and averaged over about 0.1 eV, is highest (1.25) at +1.05 eV. It stays above half of that from +0.68 to +1.43 eV. Within 1.5 eV of the Fermi level it is lowest (0.34) at +0.35 eV.", "The remaining notes are on the crystal's structure and ground state.", "The crystal's relaxation began in space group F-43m with 4 atoms in the primitive cell, and didn't keep that symmetry."]}, "run_times": {"this_property": ["Our DFT code, r²SCAN single point with density of states (16 atoms, 7×7×7 k-mesh, 13×13×13 k-mesh for the density of states, spin-polarised): 2.0 min on 16 vCPUs (AMD EPYC)."]}}